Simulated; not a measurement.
{"formula": "Ru2Si3", "space_group": "Pbcn", "property": "Seebeck coefficient against doping and temperature", "of": {"carriers": "holes"}, "method": {"name": "Boltzmann equation at a constant relaxation time, on HSE06's bands with spin–orbit coupling, as our own script fitted them to its levels and r²SCAN's", "program": "The DFT code and BoltzTraP2 26.3.1", "known_error": "In our tests on 16 doped crystals with gaps under 1 eV in r²SCAN, it missed 66 measured coefficients by 20 μV/K in the median, and nine in ten by under 70. Our checks add no k-points between the lines that a note describes, so a value can occasionally be off by several times what they show, above all where many bands cross near an edge, as in a supercell."}, "notes": ["In an intermetallic compound of a transition metal, HSE06 can make the gap far too wide.", "Each mass is that of one parabolic band with as many holes and the same conductivity or Seebeck coefficient.", "The values without an axis are for grains of all orientations side by side.", "While one sign of carrier conducts, the coefficient depends on how the relaxation time changes with energy, and not on its length. The second set of values has scattering in proportion to the density of states, which in doped crystals missed measurements by more, nearly always falling short, and sometimes had the wrong sign.", "The highest power factor is sought among the dopings of 10¹⁷ to 10²¹ per cm³ that give the coefficient the carriers' own sign, and leave the Fermi level within 0.5 eV of the gap.", "Doping only moves the Fermi level in the static crystal's bands, which is crude at 10²¹ per cm³. Phonon drag and polarons are left out, and whether the crystal can be so doped or so heated isn't calculated.", "The remaining notes are on the crystal's structure and ground state.", "In an intermetallic compound, boride, carbide or silicide of a transition metal, the gap in r²SCAN can be too wide as well as too narrow."], "caution": "Some of these results are doubtful; see the notes after them.", "structure": {"cell": {"a": 11.084, "b": 8.946, "c": 5.536}, "sites": [["Ru", "4c", 0, 0.0399, 0.25], ["Ru", "4c", 0, 0.5761, 0.25], ["Ru", "8d", 0.2456, 0.1877, 0.2372], ["Si", "8d", 0.0739, 0.2062, 0.9428], ["Si", "8d", 0.1328, 0.3972, 0.3964], ["Si", "8d", 0.1792, 0.0631, 0.5869]], "relaxed_in": "r²SCAN", "starting_structure": "a calculated one from the Materials Project"}, "values": {"net_doping_per_cm3": [1e+18, 1e+19, 1e+20, 1e+21], "seebeck_coefficient_microvolt_per_K": {"300 K": [341, 158, 45, null], "600 K": [432, 239, 86, null], "900 K": [486, 294, 125, null]}, "seebeck_coefficient_with_scattering_by_density_of_states_microvolt_per_K": {"300 K": [294, 117, 21, null], "600 K": [379, 188, 42, null], "900 K": [430, 236, 67, null]}, "seebeck_coefficient_by_axis_microvolt_per_K": {"a": {"300 K": [341, 158, 42, null], "600 K": [430, 237, 79, null], "900 K": [482, 289, 118, null]}, "b": {"300 K": [340, 157, 46, null], "600 K": [431, 239, 86, null], "900 K": [486, 292, 122, null]}, "c": {"300 K": [341, 159, 48, null], "600 K": [435, 243, 93, null], "900 K": [487, 304, 140, null]}}, "conductivity_over_relaxation_time_1e18_per_ohm_m_s": {"300 K": [0.1, 1.0, 8.4, null], "600 K": [0.095, 0.93, 8.0, null], "900 K": [0.085, 0.83, 6.9, null]}, "conductivity_over_relaxation_time_by_axis_1e18_per_ohm_m_s": {"a": {"300 K": [0.063, 0.62, 5.1, null], "600 K": [0.058, 0.57, 4.7, null], "900 K": [0.051, 0.5, 4.0, null]}, "b": {"300 K": [0.18, 1.8, 15, null], "600 K": [0.17, 1.7, 14, null], "900 K": [0.15, 1.5, 12, null]}, "c": {"300 K": [0.061, 0.6, 5.2, null], "600 K": [0.057, 0.56, 5.0, null], "900 K": [0.053, 0.51, 4.5, null]}}, "undoped_seebeck_coefficient_microvolt_per_K": {"600 K": 571, "900 K": 386}, "undoped_seebeck_coefficient_with_scattering_by_density_of_states_microvolt_per_K": {"600 K": 913, "900 K": 615}, "undoped_seebeck_coefficient_by_axis_microvolt_per_K": {"a": {"600 K": 774, "900 K": 519}, "b": {"600 K": 862, "900 K": 606}, "c": {"600 K": -40, "900 K": -50}}, "undoped_conductivity_over_relaxation_time_1e18_per_ohm_m_s": {"600 K": 0.00015, "900 K": 0.0089}, "undoped_conductivity_over_relaxation_time_by_axis_1e18_per_ohm_m_s": {"a": {"600 K": 8.5e-05, "900 K": 0.0049}, "b": {"600 K": 0.00024, "900 K": 0.014}, "c": {"600 K": 0.00014, "900 K": 0.0084}}, "undoped_carriers_of_each_sign_per_cm3": {"600 K": 1300000000000000.0, "900 K": 8.5e+16}, "fermi_level_below_the_valence_band_top_eV": {"300 K": [-0.04, 0.04, 0.23, null], "600 K": [-0.13, 0.0, 0.22, null], "900 K": [-0.25, -0.06, 0.18, null]}, "conductivity_mass_in_electron_masses": {"300 K": [0.28, 0.28, 0.34, null], "600 K": [0.3, 0.3, 0.35, null], "900 K": [0.33, 0.34, 0.41, null]}, "seebeck_mass_in_electron_masses": {"300 K": [0.3, 0.3, 0.33, null], "600 K": [0.31, 0.31, 0.32, null], "900 K": [0.32, 0.32, 0.34, null]}, "highest_power_factor_over_relaxation_time_1e10_W_per_m_K2_s": {"300 K": 2.5, "600 K": 6.7, "900 K": 11}, "doping_at_that_power_factor_per_cm3": {"300 K": 1e+19, "600 K": 4e+19, "900 K": 7e+19}, "seebeck_coefficient_at_that_power_factor_microvolt_per_K": {"300 K": 137, "600 K": 141, "900 K": 151}, "gap_of_these_bands_eV": 1.08}, "ground_state": {"method": "r²SCAN", "program": "dft", "energy_above_hull_meV_per_atom": 0, "magnetic_order": "none"}, "notes_on_the_results": {"notes": ["The bands are r²SCAN's, corrected by a fit to HSE06's own levels at 36 k-points. Near the edges the fit misses a point that is left out of it by about 5 meV, on average.", "The bands have a gap of 1.08 eV, against a gap of 0.65 eV in r²SCAN with spin–orbit coupling.", "Within 0.3 eV of their top, the valence bands have maxima at Γ (one valley).", "The sums count the calculated bands' states within 1.2 eV of the band edges, with BoltzTraP2's limit on the Fermi function's argument (fd._FD_XMAX) set to 60. For the second set, our script finds the mean squared velocity at each energy in bins of 0.005 meV, on up to eight randomly shifted k-meshes.", "BoltzTraP2 interpolated the bands from 377 k-points that symmetry leaves distinct, and misses further points near the edges by about 2 meV. The crystal's lattice planes lie up to 11.1 Å apart, so each k-point near a band edge was put on a line of 12 across the zone, at right angles to those planes. As a check, the sums were repeated with lines of half as many, and with a Fourier series that is smoother from one line to the next, each time with other random shifts. That changes the given tables of Seebeck coefficients and conductivities by 2% or less, with a coefficient's size taken as at least 86 μV/K and at most 500.", "The undoped values hang on the gap, and the coefficient above all on the assumption that electrons and holes have the same relaxation time. At 600 and 900 K they hold only for a perfect crystal, since a real one's defects can outnumber so few carriers. At 300 K so few carriers cross the gap that they aren't given.", "A null Seebeck coefficient at one doping is where the Fermi level would lie over 0.5 eV beyond the gap, which wasn't calculated.", "The remaining notes are on the crystal's structure and ground state.", "Learned potentials relaxed some other structures of this formula and put them higher, and DFT didn't calculate them, so one may still be lower."]}, "run_times": {"this_property": ["r²SCAN+SOC single point with band energies, 13 runs (40 atoms, 32 k-points): from 55 s (bands at 6 k-points) to 3.9 min (bands at 43 k-points) on 16 vCPUs, summing to 27 min.", "Gaussian-process model of a hybrid's correction to the bands, 3 runs: 2 to 3 s each on 4 vCPUs, summing to 7 s.", "HSE06+SOC single point with band energies, 5 runs (40 atoms, 12 k-points, bands at 6 k-points, light settings): 14 to 20 min each on 8 vCPUs (AMD EPYC), summing to 91 min.", "BoltzTraP2, band interpolation and Boltzmann transport, 3 runs (40 atoms, 24 bands): from 22 s to 30 s (both of those: 377 irreducible k-points) on 4 vCPUs (AMD EPYC), summing to 81 s.", "BoltzTraP2, band interpolation and search for valleys (40 atoms, 24 bands, 167 irreducible k-points): 6 s on 4 vCPUs (AMD EPYC).", "Together these used 19 vCPU-hours."]}}